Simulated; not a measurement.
{"formula": "CdSb2Se4", "space_group": "C2/m", "property": "Bader charges", "method": {"name": "r²SCAN+rVV10, with Bader's analysis of the density", "program": "our DFT code", "known_error": "In our tests on over 100 crystals, our DFT code's and VASP's mean charges of an element differed by 0.01 e in the median, and by about 0.3 e at most, in perchlorates, where our DFT code's match a calculation with all the electrons."}, "notes": ["Sites are numbered by element in the order of the structure's list, and are given only where an element's atoms differ by 0.05 e or more.", "A Bader charge is not an oxidation state: in a salt it's usually smaller, and in an alloy it also counts how the atoms share the space.", "Our own script averages the atoms' charges, and gives any maximum of the density on a bond between two like atoms of a non-metal or metalloid to those atoms.", "The values leave out spin–orbit coupling.", "The remaining notes are on the crystal's structure and ground state.", "Without spin–orbit coupling, a narrow gap in r²SCAN+rVV10 of a compound of Sb, Te, Hg or Tl can be too wide as well as too narrow."], "values": {"mean_charges_e": {"Cd": 0.88, "Sb": 1.01, "Se": -0.73}, "charges_of_unlike_sites_e": {"Se1": -0.69, "Se2": -0.76}, "mean_basin_volumes_Å3": {"Cd": 17.7, "Sb": 23.7, "Se": 33.0}}, "structure": {"cell": {"a": 13.503, "b": 4.023, "c": 7.439, "beta": 100.31}, "sites": [["Cd", "2a", 0, 0, 0], ["Sb", "4i", 0.2663, 0, 0.7567], ["Se", "4i", 0.1203, 0, 0.3531], ["Se", "4i", 0.374, 0, 0.093]], "relaxed_in": "r²SCAN+rVV10", "starting_structure": "a calculated one from the Alexandria database"}, "ground_state": {"method": "r²SCAN+rVV10", "program": "our DFT code", "energy_above_hull_meV_per_atom": 25, "magnetic_order": "none"}, "run_times": {"this_property": ["Our DFT code, r²SCAN+rVV10 single point with Bader charges (7 atoms, 200 k-points): 54 s on 4 vCPUs (Intel Xeon)."]}}